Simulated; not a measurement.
{"step": "SiH3CH2CHCH2* → CH2CHCH2* + SiH3*", "face": "NiSi(111)", "about": "Part of a network of reactions for the thermal atomic layer deposition of NiSi on itself. The slab was cut from the crystal at rev-vdW-DF2's lattice (a = 5.156, b = 3.364, c = 5.600 Å), and is 8.2 Å thick, with its lowest 57% of atoms held and Ni and Si outermost. In rev-vdW-DF2 it had the lowest surface energy, by only 1 to 3%, of 39 endings of 9 low-index faces that aren't polar, each in its smallest cell, at chemical potentials midway between those of the film's equilibria with its two neighbouring solids. In rev-vdW-DF2's tests of this slab with Cl, CO and an adatom, a finer k-mesh than the energies' moved an energy of adsorption by up to 0.01 eV (0.8%), a wider cell (where the site was the same) by 0.009 eV (0.7%), and more held layers by 0.03 eV (2.3%), where the percentages are of those energies' mean size.", "method": "Plane-wave PAW DFT in our DFT code. rev-vdW-DF2 made the structures and vibrations, from starts that learned potentials proposed, and r²SCAN+rVV10, optB88-vdW and RPBE are single points on those structures. optB88-vdW is close kin to rev-vdW-DF2, so their agreement shows little, and RPBE has no dispersion, so it binds large fragments too weakly. A star marks what is adsorbed. Each fragment is alone in its cell on a clean face, where a film that grows is crowded and rough. Energies are electronic, with no zero-point energy unless they say so. The slab is Ni42Si48, with its lowest 51 atoms held, in a cell of 1.16 nm² by 25 Å, with a dipole correction. Its k-mesh is 2×2 shifted for structures and 3×3 shifted for energies, which are extrapolated from a Gaussian smearing of 0.2 eV. Each energy had a search for lower electronic states. rev-vdW-DF2's also tested for a magnet, and the other methods have spin only where it found one. Wavenumbers are with the slab held still, so by the reduced mass the stretch of a bond to one of its atoms is too low, by up to about half where that atom is much the lighter. Reactants and products are each at their lowest found, and apart, from runs that aren't among those timed here. For a metal complex that any cycle doses, a whole silane, H2, O2, O3 and N2O, that is only among the forms in which it lands from the gas. Free molecules and solids were relaxed in rev-vdW-DF2 too, in cells and meshes of their own, and each method has one cutoff for them and the slab. Atoms count as bonded within 1.22 times the sum of their covalent radii plus 0.1 Å, and hollows of different stacking aren't told apart.", "search": "The learned potential PET-MAD began 18 scans and 40 guesses with the bonds half made, and refined the lowest, which it also tried at 24 other places. Another learned potential climbed from 32 copies of the lowest tops. DFT tried 2 of the lowest paths, and a lower one may exist. Moves between sites and conformers are taken to be faster than the step. One calculator jumped between all these structures, which is the likely cause of any warning on its trajectory's energy.", "known_errors": ["Against 15 barriers of small molecules on Ru, Rh, Ir and NiAl, derived from measurements (three are those of functionals that match molecular beams, one of them RPBE), the mean absolute error was 0.41 eV (46% of the mean size) in rev-vdW-DF2, 0.50 (55%) in r²SCAN+rVV10, 0.35 (39%) in optB88-vdW and 0.16 (18%) in RPBE. On average rev-vdW-DF2 put the 7 from the gas 0.56 eV (77%) too low, the 5 splittings on the surface 0.29 eV (31%) too low and the 3 recombinations 0.28 eV (22%) too high. In rev-vdW-DF2, 29 differences between them of over 0.2 eV (0.87 on average) were 58% off, and 86% had the right sign. So rev-vdW-DF2 missed our pass mark (0.2 eV and 25%, with differences under 50% off and 85% right in sign). RPBE met it. Trends between faces are barely tested. No measured case had a halogen, a precursor or a large ligand, or was on Mo or a silicide.", "A random 162 steps were searched again on PET-MAD alone, about three times as hard and from another seed. In rev-vdW-DF2 its top was over 0.1 eV lower (about 14% of a typical barrier) in 24, and that much higher in 11. Only 10 of the lower ones were converged saddles that lead to the products, and those were at most 0.5 eV lower.", "As a test of the program alone, VASP made r²SCAN+rVV10 single points on the same structures for 1099 steps of smaller fragments without spin. Its barriers differed from our DFT code's by a mean 0.004 eV (0.6% of their mean size), and by at most 0.03."], "outcome": "The top is a saddle that was converged on DFT's forces, with a negative curvature along its mode. DFT relaxations from its two sides gave the structures before and after it. Those could stop at 0.05 eV/Å, so either may be a shelf and no true minimum.", "top_above_the_reactants_eV": {"rev-vdW-DF2": 1.54, "r²SCAN+rVV10": 1.67, "optB88-vdW": 1.57, "RPBE": 1.53, "range": "0.14 eV, 9% of their mean size (0.13 eV without RPBE)"}, "top_above_the_free_molecule_eV": {"rev-vdW-DF2": -0.19, "r²SCAN+rVV10": -0.29, "optB88-vdW": -0.19, "RPBE": 0.79, "range": "1.08 eV, 296% of their mean size (0.10 eV without RPBE)", "signs": "differ, but only by RPBE's"}, "reaction_energy_eV": {"rev-vdW-DF2": -1.02, "r²SCAN+rVV10": -1.19, "optB88-vdW": -0.97, "RPBE": -0.92, "range": "0.27 eV, 26% of their mean size (0.22 eV without RPBE)", "signs": "agree"}, "rates": {"about": "By transition-state theory, at kT/h over the highest in free energy of the top and the two sides, with no tunnelling, diffusion or count of equivalent paths. Where two fragments meet, a constant is per site, and is to be multiplied by both coverages. The adsorbate's atoms vibrate harmonically on a rigid slab, with imaginary modes and those under 50 cm⁻¹ raised to that, which understates the entropy of what is loosely bound.", "°C": [200, 300, 400], "forward": {"rev-vdW-DF2_zero_point_change_to_the_top_eV": -0.06, "rev-vdW-DF2_prefactor_over_the_top_at_300_°C_per_s": "1.7e+13", "log10_rate_constant_per_s": {"rev-vdW-DF2": [-2.6, 0.3, 2.3], "r²SCAN+rVV10": [-4.0, -0.9, 1.3], "optB88-vdW": [-2.9, 0.0, 2.0], "RPBE": [-2.5, 0.4, 2.3], "range": [1.5, 1.3, 1.0], "range_without_RPBE": [1.4, 1.2, 1.0]}}, "backward": {"rev-vdW-DF2_zero_point_change_to_the_top_eV": -0.03, "rev-vdW-DF2_prefactor_over_the_top_at_300_°C_per_s": "3.0e+13", "log10_rate_constant_per_s": {"rev-vdW-DF2": [-13.5, -8.7, -5.4], "r²SCAN+rVV10": [-16.7, -11.4, -7.6], "optB88-vdW": [-13.3, -8.6, -5.2], "RPBE": [-12.3, -7.7, -4.5], "range": [4.4, 3.7, 3.1], "range_without_RPBE": [3.4, 2.8, 2.4]}}, "from_the_gas": {"about": "Of an ideal gas that is trapped at every collision, and then either leaves or takes this step, on 15 sites a nm².", "collisions_per_site_and_s_at_10_Pa": [9500.0, 8600.0, 8000.0], "log10_chance_per_collision": {"rev-vdW-DF2": [-3.3, -3.6, -3.7], "r²SCAN+rVV10": [-2.2, -2.7, -2.9], "optB88-vdW": [-3.4, -3.6, -3.7], "RPBE": [-13.8, -12.2, -11.1], "range": [11.6, 9.5, 8.2], "range_without_RPBE": [1.2, 0.9, 0.8]}}}, "in_rev-vdW-DF2": {"apart": {"SiH3CH2CHCH2*": "C to 1 Si (×2)", "CH2CHCH2*": "C to 1 Si (×3)", "SiH3*": "Si to 1 Si"}, "along_the_path": {"before": {"eV_against_the_top_on_the_structures_mesh": -0.46, "parting_C6–Si9_Å": 1.93, "bonded": "C to 1 Si"}, "top": {"eV_against_the_top_on_the_structures_mesh": 0.0, "parting_C6–Si9_Å": 2.21, "bonded": "C to 1 Si; Si to 1 Si"}, "after": {"eV_against_the_top_on_the_structures_mesh": -1.16, "parting_C6–Si9_Å": 4.12, "bonded": "C to 1 Si; Si to 1 Si"}}, "at_the_top": {"bonds_to_the_slab_Å": {"C1–Si(s)": [1.99], "Si9–Si(s)": [2.91]}, "own_bonds_Å": {"C1–C4": 1.45, "C4–C6": 1.4, "C6–Si9": 2.21, "Si9–H10": 1.49, "Si9–H11": 1.49, "Si9–H12": 1.48}, "bader_charge_e": -0.26, "bader_charges_e": {"C1": -0.53, "C4": -0.01, "C6": -0.31, "Si9": 2.31}, "work_function_eV": {"clean": 4.92, "with_it": 4.09}, "largest_move_of_a_slab_atom_Å": 0.2, "wavenumbers_cm-1": "295i 47 97 121 148 157 162 193 291 358 490 563 661 691 711 732 793 875 882 915 985 1005 1020 1197 1238 1356 1412 1489 2076 2158 2176 2889 2992 3002 3018 3081", "structure_Å": "C1 0.00 0.00 2.01; H2 -1.01 -0.45 2.04; H3 -0.02 1.04 2.36; C4 0.97 -0.84 2.68; H5 0.89 -1.92 2.47; C6 2.02 -0.43 3.51; H7 1.94 0.56 3.96; H8 2.44 -1.21 4.16; Si9 3.85 -0.04 2.35; H10 3.90 -1.41 1.76; H11 4.78 0.16 3.50; H12 3.22 1.21 1.85; Si(s) 0.30 0.01 0.04; Si(s) 5.51 0.27 -0.03"}}, "notes": ["SiH3CH2CHCH2* is taken as it lands from the gas, with no full bond from its Si to the slab. A form with one may be much lower, and may be the one in which it lands on another face."], "run_times": ["a search for a fragment's poses with the learned potential PET-MAD (102 atoms): 920 s on 16 vCPUs (AMD EPYC).", "a search for a step's saddles with the learned potential PET-MAD (102 atoms): 2,519 s on 16 vCPUs (AMD EPYC).", "rev-vdW-DF2 search for a saddle and its ends in our DFT code, with the learned potential PET-MAD choosing the steps (102 atoms): 838 s on 16 vCPUs (AMD EPYC).", "rev-vdW-DF2 relaxation of a slab in our DFT code (90 atoms): 40 s on 16 vCPUs (AMD EPYC).", "rev-vdW-DF2 single point on a slab in our DFT code, with a search for lower electronic states, 3 runs (90 to 102 atoms): 27 to 342 s each on 16 vCPUs (AMD EPYC).", "r²SCAN+rVV10 single point on a slab in our DFT code, with a search for lower electronic states, 2 runs (90 to 102 atoms): 126 to 208 s each on 16 vCPUs (AMD EPYC).", "optB88-vdW single point on a slab in our DFT code, with a search for lower electronic states, 2 runs (90 to 102 atoms): 44 to 63 s each on 16 vCPUs (AMD EPYC).", "RPBE single point on a slab in our DFT code, with a search for lower electronic states, 2 runs (90 to 102 atoms): 29 to 54 s each on 16 vCPUs (AMD EPYC).", "searches for saddles and their ends with a learned potential, and not DFT (102 atoms): 10 s on one shared H100.", "rev-vdW-DF2 force constants of an adsorbate by finite differences in our DFT code, 2 runs (102 atoms): 701 to 850 s each on 16 vCPUs (AMD EPYC)."]}